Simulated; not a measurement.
{"formula": "La2Mg3Sn2", "space_group": "C2/m", "property": "plasma frequency and Fermi velocity", "method": {"name": "r²SCAN", "program": "The DFT code and BoltzTraP2 26.3.1", "known_error": "In our tests on 28 metals, its plasma frequencies missed the measured ones by 13% in the median and were mostly too high, most of all in the magnets Fe and FeSn, at 1.7 and 2.6 times the measured."}, "notes": ["BoltzTraP2 interpolated the bands from 314 irreducible k-points. The sums over the Fermi surface are at 300 K, without spin–orbit coupling. The plasma frequency is Drude's, unscreened. All electrons are taken to have one mean free path λ, which isn't calculated. Correlations that make electrons heavier are left out."], "values": {"plasma_frequency_eV": 2.69, "rms_fermi_velocity_1e5_m_per_s": 3.37, "resistivity_times_mean_free_path_1e-16_ohm_m2": 25.0, "lowest_plasma_frequency_eV": 2.24, "highest_plasma_frequency_eV": 3.12, "resistivity_times_mean_free_path_along_best_axis_1e-16_ohm_m2": 18.9, "resistivity_times_mean_free_path_along_worst_axis_1e-16_ohm_m2": 33.9}, "structure": {"cell": {"a": 11.558, "b": 4.712, "c": 7.618, "beta": 111.56}, "sites": [["La", "4i", 0.3527, 0, 0.2229], ["Mg", "2a", 0, 0, 0], ["Mg", "4i", 0.1087, 0, 0.4306], ["Sn", "4i", 0.3491, 0, 0.7671]], "relaxed_in": "r²SCAN", "starting_structure": "a calculated one from the Alexandria database"}, "ground_state": {"method": "r²SCAN", "program": "dft", "energy_above_hull_meV_per_atom": 80, "magnetic_order": "none"}, "notes_on_the_results": {"notes": ["The plasma frequency is 3.12 eV at 23° from [101], 2.64 along b and 2.24 at 2° from [10−1], with a root mean square of 2.69. On their own k-mesh, these sums have 0.67 states per eV and atom at the Fermi level.", "The resistivity times λ is 18.9 × 10⁻¹⁶ Ω m² at 22° from [101], 26.5 along b and 33.9 at 2° from [10−1], with a harmonic mean of 25.0."]}, "run_times": {"this_property": ["r²SCAN single point with band energies, 3 runs (7 atoms, 240 k-points): from 10 s (bands at 128 k-points) to 17 s (bands at 320 k-points) on 16 vCPUs (AMD EPYC), summing to 40 s.", "BoltzTraP2, band interpolation and Boltzmann transport, 2 runs (7 atoms, 5 bands): 3 s (128 irreducible k-points) and 3 s (314 irreducible k-points) on 4 vCPUs (AMD EPYC).", "Together these used 11 vCPU-minutes."]}}